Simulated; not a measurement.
{"formula": "TiPtCuAu", "space_group": "I-4m2", "property": "electric field gradients and quadrupole couplings", "method": {"name": "r²SCAN", "program": "dft", "known_error": "These runs use's own PAW data, which differ from the ground state's."}, "notes": ["The gradients are for atoms at rest. Vzz is the tensor's principal value of largest size. A coupling is the size of eQVzz/h, for the isotope's tabulated quadrupole moment Q (Stone, IAEA, INDC(NDS)-0833, 2021).", "Spin–orbit coupling is left out, which can move the gradients at and beside Pt and Au. In our tests it moved some heavy elements' by next to nothing, and Bi's in Bi₂Se₃ by over half.", "We haven't compared a gradient at Pt with measurement, so the known error doesn't cover it."], "caution": "Some of these results are doubtful; see the notes after them.", "structure": {"cell": {"a": 3.929, "c": 7.66}, "sites": [["Ti", "2a", 0, 0, 0], ["Pt", "2c", 0, 0.5, 0.25], ["Cu", "2b", 0, 0, 0.5], ["Au", "2d", 0, 0.5, 0.75]], "relaxed_in": "r²SCAN", "starting_structure": "a calculated one from the Alexandria database"}, "values": {"sites": {"Ti": {"Vzz_1e21_V_per_m2": 0.42, "asymmetry": 0.0, "isotope": "49Ti", "quadrupole_coupling_size_MHz": 2.53, "highest_NQR_line_MHz": 0.541}, "Pt": {"Vzz_1e21_V_per_m2": -11.3, "asymmetry": 0.0}, "Cu": {"Vzz_1e21_V_per_m2": -0.56, "asymmetry": 0.0, "isotope": "63Cu", "quadrupole_coupling_size_MHz": 2.99, "highest_NQR_line_MHz": 1.5}, "Au": {"Vzz_1e21_V_per_m2": -2.58, "asymmetry": 0.0, "Vzz_axis": "along c", "isotope": "197Au", "quadrupole_coupling_size_MHz": 34.2, "highest_NQR_line_MHz": 17.1}}}, "ground_state": {"method": "r²SCAN", "program": "dft", "energy_above_hull_meV_per_atom": 82, "magnetic_order": "none"}, "notes_on_the_results": {"notes": ["By Löwdin's projections in the DFT code, Au's d orbitals hold 9.56 electrons, and dxy + dx²−y² − (dxz + dyz)/2 − dz² is −0.03, with z along the axis of Vzz. These counts move charge from anions to cations, so they compare only between sites with like neighbours, and to about 0.03 electron. A positive imbalance makes Vzz more positive, but uneven p orbitals, which aren't counted, often outweigh it.", "The gradient at Pt is what is left of large parts that cancel.", "The gradient at Au is less sure than the known error says. Those of linear gold(I) were 11 to 38% too small, and those of square-planar gold(III) up to 1.9 mm/s off, most of all where the measured one is near zero.", "At Ti, Pt and Cu, a coarser mesh of k-points may change the gradient by up to a quarter, or by 0.04 × 10²¹ V/m² where it is small."]}, "run_times": {"this_property": ["r²SCAN single point with electric field gradients (4 atoms, 18,000 k-points): 3.2 min on 4 vCPUs (Intel Xeon).", "r²SCAN single point with electric field gradients on a coarser k-mesh as a check (4 atoms, 6,615 k-points): 65 s on 4 vCPUs (Intel Xeon).", "r²SCAN single point (4 atoms, 3,456 k-points): 34 s on 4 vCPUs (Intel Xeon).", "Together these used 19 vCPU-minutes."]}}